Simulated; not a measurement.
{"formula": "NiMo2Re2S8", "space_group": "Imm2", "property": "band gap", "method": {"name": "HSE06, without phonons or spin–orbit coupling, but for the values that name the coupling", "program": "dft", "known_error": "In our tests on 44 magnetic insulators of 3d metals, HSE06 missed the measured gap, mostly an edge of absorption, by 0.7 eV on average, and was usually too wide."}, "notes": ["Whether the gap is direct is judged in the zone of the magnetic cell, which is twice as large as the crystal's primitive cell and folds its bands.", "HSE06 can open a false gap in a magnetic chalcogenide, pnictide or intermetallic compound of V, Cr, Fe, Co or Ni that is really a metal, or make a real gap far too wide: in one of our tests three times the measured one.", "That is with the moments along c, and is only an estimate, since a magnet's band edges may be other states in the two methods.", "The remaining notes are on the crystal's structure and ground state.", "r²SCAN's large moments can open a gap in a chalcogenide or pnictide of Fe, Co or Ni that is really a metal, as FeSe is, though a real gap may also be over twice as wide.", "r²SCAN can choose the wrong magnetic order, or give one to a crystal that really has none."], "values": {"band_gap_eV": 1.59, "gap_type": "indirect", "least_direct_gap_eV": 1.65, "band_gap_with_spin_orbit_eV": 1.57}, "structure": {"cell": {"a": 6.744, "b": 6.966, "c": 9.5}, "sites": [["Ni", "2a", 0, 0, 0], ["Mo", "4d", 0, 0.2037, 0.3874], ["Re", "4c", 0.2066, 0, 0.5945], ["S", "4c", 0.2654, 0, 0.8567], ["S", "4c", 0.2697, 0, 0.3537], ["S", "4d", 0, 0.2629, 0.628], ["S", "4d", 0, 0.2801, 0.1175]], "relaxed_in": "r²SCAN", "starting_structure": "a calculated one from the Materials Project"}, "ground_state": {"method": "r²SCAN", "program": "dft", "energy_above_hull_meV_per_atom": 23, "band_gap_eV": 0.52, "band_gap_with_spin_orbit_eV": 0.5, "magnetic_order": "antiferromagnetic"}, "notes_on_the_results": {"notes": ["The gap with spin–orbit coupling is HSE06's, less the 0.02 eV that the coupling takes from the gap in r²SCAN on this structure."]}, "run_times": {"this_property": ["HSE06 single point with band energies (26 atoms, 18 k-points, bands at 6 k-points, spin-polarised): 78 s on 16 vCPUs (AMD EPYC)."]}}